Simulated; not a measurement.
{"formula": "C4H3N3O4", "space_group": "P2_1/c", "property": "band gap", "method": {"name": "HSE06, without phonons or spin–orbit coupling, but for the values that name the coupling", "program": "dft", "known_error": ""}, "notes": ["HSE06's band edges were sought on its k-mesh, at points where the ground state's bands lie at or near their edges, and where its own levels pointed to a narrower gap. So a place that symmetry doesn't fix is usually taken from those bands, and is only rough.", "Coordinates of k are in the reciprocal axes of the conventional cell."], "structure": {"cell": {"a": 5.792, "b": 9.402, "c": 10.56, "beta": 110.13}, "sites": [["C", "4e", -0.0045, 0.0245, 0.19], ["C", "4e", 0.2338, 0.1022, 0.4217], ["C", "4e", 0.3674, 0.1549, 0.2314], ["C", "4e", 0.407, 0.1644, 0.3665], ["H", "4e", 0.0841, 0.0129, 0.6377], ["H", "4e", 0.1555, 0.0774, 0.0476], ["H", "4e", 0.4941, 0.2007, 0.1877], ["O", "4e", 0.1796, 0.0404, 0.8875], ["O", "4e", 0.2476, 0.1003, 0.5404], ["O", "4e", 0.2456, 0.707, 0.6077], ["O", "4e", 0.3107, 0.7227, 0.9277], ["N", "4e", 0.0339, 0.0394, 0.3243], ["N", "4e", 0.1714, 0.0886, 0.1477], ["N", "4e", 0.3713, 0.7315, 0.0513]], "relaxed_in": "r²SCAN+rVV10", "starting_structure": "a measured one from the Crystallography Open Database"}, "values": {"band_gap_eV": 3.8, "gap_type": "indirect", "valence_top_at": "Γ", "conduction_bottom_at": "zone-boundary point k = (0.5, 0, 0)", "least_direct_gap_eV": 3.93, "least_direct_gap_at": "near k = (0.29, 0, 0.26)", "band_gap_with_spin_orbit_eV": 3.8}, "ground_state": {"method": "r²SCAN+rVV10", "program": "dft", "energy_above_hull_meV_per_atom": 334, "band_gap_eV": 2.9, "magnetic_order": "none"}, "notes_on_the_results": {"notes": ["Spin–orbit coupling doesn't change the gap in r²SCAN on this structure, and so is taken not to change HSE06's.", "The remaining notes are on the crystal's structure and ground state.", "Its volume ends 6% smaller than in the measured structure from which it began. The calculation leaves out thermal and zero-point expansion."]}, "run_times": {"this_property": ["HSE06 single point with band energies (56 atoms, 20 k-points, bands at 8 k-points): 43 s on 32 vCPUs (Intel Xeon).", "r²SCAN single point, 2 runs (56 atoms): 10 s (20 k-points) and 21 s (72 k-points) on 16 vCPUs (Intel Xeon).", "r²SCAN single point with band energies, 3 runs (56 atoms, 20 k-points): from 22 s (bands at 27 k-points) to 29 s (bands at 56 k-points) on 16 vCPUs (Intel Xeon), summing to 76 s.", "r²SCAN+SOC single point with band energies (56 atoms, 20 k-points, with a search for the band edges over many further k-points): 31 s on 16 vCPUs (Intel Xeon).", "Together these used 60 vCPU-minutes.", "Of these, the runs added for a study of the band edges with spin–orbit coupling (methods run: r²SCAN, r²SCAN+SOC) used 37 vCPU-minutes.", "A calculation may also rest on runs that weren't added for it."]}}